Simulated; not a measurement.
{"formula": "CoTiRuO6", "space_group": "P-31c", "property": "band gap", "method": {"name": "HSE06, without phonons or spin–orbit coupling", "program": "The DFT code, with its own PAW data", "known_error": "In our tests on 44 magnetic insulators of 3d metals, HSE06 missed the measured gap, mostly an edge of absorption, by 0.7 eV on average, and was usually too wide."}, "notes": ["An atomic sphere holds only a third to three quarters of a 4d or 5d ion's spin.", "The remaining notes are on the crystal's structure and ground state.", "r²SCAN+U can choose the wrong magnetic order, or give one to a crystal that really has none."], "caution": "Some of these results are doubtful; see the notes after them.", "structure": {"cell": {"a": 4.99, "c": 8.684}, "sites": [["Co", "2b", 0, 0, 0], ["Ti", "2c", "1/3", "2/3", 0.25], ["Ru", "2d", "2/3", "1/3", 0.25], ["O", "12i", 0.0043, 0.3495, 0.6294]], "relaxed_in": "r²SCAN+U (U = 2.3 eV on Co and 1.4 eV on Ti)", "starting_structure": "a calculated one from the Alexandria database"}, "values": {"band_gap_eV": 1.43, "gap_type": null, "least_direct_gap_eV": null, "sizes_of_the_largest_moments_within_atomic_spheres_μB": {"Co": 3.19, "Ru": 1.72}}, "ground_state": {"method": "r²SCAN+U", "program": "dft", "energy_above_hull_meV_per_atom": 95, "band_gap_eV": 0.0, "magnetic_order": "ferrimagnetic"}, "notes_on_the_results": {"notes": ["By itself the majority spin has a gap of 2.47 eV, and the minority spin one of 1.43.", "The band edges were sought over the whole zone, but the least direct gap wasn't.", "HSE06's state is the lowest that the DFT code found in a search among other orbitals, spin states and valences, in the ground state's cell and magnetic order.", "It lies 39 meV per atom below the state that HSE06 reaches without a search, which has no gap.", "Its electrons have less symmetry than the structure, which wasn't relaxed in that state.", "A distortion would probably widen the gap.", "The search can miss a lower state, and doesn't try orders of the charges or orbitals that need a larger cell.", "The gap is from a k-mesh of 75 points, and changes by under 1% on one of 196.", "HSE06 can hold up moments and open a false gap in a compound of a 4d or 5d metal that is really a metal, as many ruthenates and molybdates are.", "The structure was relaxed as a metal's, since r²SCAN+U leaves it no gap.", "The remaining notes are on the crystal's structure and ground state.", "The Co and Ru ions lie on a symmetry axis and, by a rough count from the net moment, may have their d level partly filled, and no run started from a Jahn–Teller distortion that alternates from ion to ion. So r²SCAN+U could have missed a gap that needs such a distortion, or an order of the orbitals or charges.", "The crystal comes out as a metal with its U, which suits insulators: a U favours moments, and an order of charges or orbitals that would open a gap can be missed.", "The ground state leaves out spin–orbit coupling, which is strong on Ru, and can change or remove the moments, and with them the order and any gap."]}, "run_times": {"this_property": ["HSE06 single point (18 atoms, 75 k-points, spin-polarised): 77 s on 16 vCPUs (Intel Xeon).", "HSE06 search for a lower state of the electrons (18 atoms, 75 k-points, spin-polarised): 36 min on 16 vCPUs (Intel Xeon).", "HSE06 single point with a search for the band edges (18 atoms, 75 k-points, spin-polarised): 51 s on 16 vCPUs (Intel Xeon).", "HSE06 single point with a search for the band edges, on a denser k-mesh (18 atoms, 196 k-points, spin-polarised): 2.1 min on 16 vCPUs (Intel Xeon).", "Together these used 11 vCPU-hours."]}}